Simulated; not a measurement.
{"formula": "Ca4GeP4", "space_group": "P4_2/nmc", "property": "point defect", "of": {"defect": "Cr on Ge's site"}, "method": {"name": "HSE06 supercell at one k-point, with the atoms held where r²SCAN left them after a search in PBEsol, and corrected for its size", "program": "VASP 6.6.1, with our DFT code for the band gap and the permittivities, our DFT code for the step to the valence-band top, and pydefect 0.10.1 for the correction", "known_error": "Twelve levels of V to Ni in five semiconductors, none an oxide or halide, lay 0.2 eV too near the valence band on average and up to 0.75. Any check of this hybrid's levels against measurement, here or in the notes, used r²SCAN's step from the supercell's highest filled level to the valence-band top. None was repeated with the hybrid's own step, which is used here. That step is calculated in our DFT code, and is taken to be the same in VASP."}, "notes": ["Charges from +2 to 0 were calculated, in a supercell of 54 atoms whose images lie 10.4 Å apart. There, at one mean-value k-point, away from Γ, VASP relaxed 15 defect structures with PBEsol, and then, with r²SCAN, the best at each charge that the defect held. A relaxation stops, often at its first step in the second functional, once it is predicted to gain under 4 meV more in the first or 8 meV in the second, and that gain is counted. One that runs out of steps may have up to 50 meV left. The size correction (after Kumagai and Oba) uses a static permittivity of 15.6 to 17.4 by axis, from our DFT code's perturbation theory with r²SCAN. That functional gives this crystal a direct gap of only 0.42 eV, so the permittivity is a rough one, from a coarse k-mesh that avoids the points of high symmetry.", "Only the nearest neighbours are listed, so longer bonds may be left out."], "caution": "Some of these results are doubtful; see the notes after them.", "values": {"host_band_gap_eV": 0.81, "stable_charges": [1, 0], "further_charges_may_be_stable": true, "transition_levels": [{"charges": "+1/0", "above_valence_band_eV": 0.07, "below_conduction_band_eV": 0.73}]}, "structure": {"origin_choice": 2, "cell": {"a": 8.295, "c": 6.191}, "sites": [["Ca", "8g", 0.25, 0.0184, 0.5696], ["Ge", "2a", 0.75, 0.25, 0.75], ["P", "8g", 0.25, 0.517, 0.0369]], "relaxed_in": "r²SCAN", "starting_structure": "a calculated one from the Alexandria database"}, "ground_state": {"method": "r²SCAN", "program": "our DFT code", "energy_above_hull_meV_per_atom": 26, "magnetic_order": "none"}, "notes_on_the_results": {"notes": ["VASP then ran HSE06 on three of the defect's structures and on the perfect cell, with the atoms held. Those are the states that were stable in r²SCAN or might become so, with any other spin that lay lowest in PBEsol but that neither of the two could hold, and the hybrid hasn't tested any other charge. The valence-band top is the perfect cell's highest level, moved by HSE06's own step from its k-point to the true top, and the gap of 0.8 eV is HSE06's by our DFT code. The step from the perfect cell's highest filled level to the valence-band top is 0.15 eV, by two HSE06 runs in our DFT code on r²SCAN's structures: the perfect supercell at its one k-point, and the crystal's own cell on a k-mesh. Having only one k-point shifts that level, usually downwards through the exact exchange, and counting the step from it cancels that error.", "As the Fermi level rises through the gap, the defect's charge goes from +1 to 0. (+1/0) lies 0.07 eV above the valence-band top and 0.73 eV below the conduction-band bottom. No negative state was found to be stable in the gap.", "Counting from the valence-band top, the study from r²SCAN's energies, in the same gap, has (+1/0) at 0.38 eV.", "At a charge of +1, with one unpaired electron and 75% of the atoms' spin on one Cr, it has 4 P at 2.23 Å, where Ge had 4 P at 2.34 Å. At a charge of 0, with two unpaired electrons and 84% of the atoms' spin on one Cr, it has 4 P at 2.28 Å, where Ge had 4 P at 2.34 Å.", "Where Cr has a partly filled d or f shell, its levels are less sure, since its structures and spins come from semilocal functionals, and a hybrid too can misplace such a shell. No run was made at a negative charge, since the search stops where PBEsol shows no level of the defect's own for more electrons, so such a state isn't ruled out.", "The level (+1/0) lies so near the valence-band top that the charge +1 may not be stable.", "The remaining notes are on the crystal's structure and ground state.", "The crystal lies 26 meV per atom above another structure of this formula, one built by analogy with a form of Ca₄SiP₄, in space group P-43n.", "In r²SCAN, a gap as narrow as this crystal's is often half the real one, or less."]}, "run_times": {"this_property": ["Our DFT code, r²SCAN single point (18 atoms, 24 k-points): 12 s on 4 vCPUs (AMD EPYC).", "Our DFT code, HSE06 single point with band energies (18 atoms, 54 k-points, bands at 2 k-points): 2.9 min on 16 vCPUs (AMD EPYC).", "Our DFT code, r²SCAN single point with band energies (18 atoms, 54 k-points, bands at 4 k-points): 13 s on 4 vCPUs (AMD EPYC).", "Our DFT code, r²SCAN DFPT permittivity and Born charges with their ground state (18 atoms, 36 k-points): 2.4 min on 16 vCPUs (AMD EPYC).", "Our DFT code, r²SCAN DFPT Γ-point phonons with their ground state (18 atoms, 36 k-points): 11 min on 16 vCPUs (AMD EPYC).", "pydefect, finite-size charge corrections, 12 runs: 2 to 3 s each on 4 vCPUs, summing to 25 s.", "Our DFT code, HSE06 single point of the perfect supercell for the step to the valence-band top (54 atoms, 1 k-point): 23 s on 16 vCPUs (Intel Xeon).", "Our DFT code, HSE06 single point with band edges for the step to the valence-band top (18 atoms, 36 k-points): 25 s on 16 vCPUs (Intel Xeon).", "Its runs, timed or not, include those on the perfect crystal, and the semilocal search for the defect's structures."]}}